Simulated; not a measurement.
{"formula": "Hf2Pt2AlBi", "space_group": "I-42d", "property": "Bader charges", "method": {"name": "r²SCAN, with Bader's analysis of the density", "program": "our DFT code", "known_error": "In our tests on over 100 crystals, our DFT code's and VASP's mean charges of an element differed by 0.01 e in the median, and by about 0.3 e at most, in perchlorates, where our DFT code's match a calculation with all the electrons."}, "notes": ["A Bader charge is not an oxidation state: in a salt it's usually smaller, and in an alloy it also counts how the atoms share the space.", "Our own script averages the atoms' charges, and gives any maximum of the density on a bond between two like atoms of a non-metal or metalloid to those atoms.", "The values leave out spin–orbit coupling.", "The remaining notes are on the crystal's structure and ground state.", "In an intermetallic compound, boride, carbide or silicide of a transition metal, the gap in r²SCAN can be too wide as well as too narrow.", "With spin–orbit coupling a gap in r²SCAN is usually too narrow, so it needn't be nearer the real one than the gap without."], "values": {"mean_charges_e": {"Hf": 1.79, "Pt": -2.57, "Al": 1.73, "Bi": -0.16}, "mean_basin_volumes_Å3": {"Hf": 14.9, "Pt": 30.8, "Al": 8.7, "Bi": 26.5}}, "structure": {"cell": {"a": 6.335, "c": 12.632}, "sites": [["Hf", "8c", 0, 0, 0.245], ["Pt", "8d", 0.2301, 0.25, 0.125], ["Al", "4a", 0, 0, 0], ["Bi", "4b", 0, 0, 0.5]], "relaxed_in": "r²SCAN", "starting_structure": "a calculated one from the Open Quantum Materials Database"}, "ground_state": {"method": "r²SCAN", "program": "our DFT code", "energy_above_hull_meV_per_atom": 0, "magnetic_order": "none"}, "run_times": {"this_property": ["Our DFT code, r²SCAN single point with Bader charges (12 atoms, 147 k-points): 45 s on 4 vCPUs (AMD EPYC)."]}}